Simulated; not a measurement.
{"formula": "K2Rh2NpSe6", "space_group": "C2/m", "property": "magnetic ground state among collinear orders", "method": {"name": "r²SCAN+rVV10", "program": "dft", "known_error": "On compounds of Ce, Yb and the actinides in our tests, it told rightly whether a magnet has a net moment or is an antiferromagnet in 29 of 41, and gave moments to 30 of 43 that have no magnetic order."}, "notes": ["The moments are spins alone, and a site's is that within a sphere whose radius is about 0.4 of its atom's shortest bond.", "A label such as Se1 counts that element's sites, in the structure's order.", "The values with spin–orbit coupling rest on a further run, with no atom moved and the spins started along c. All the others leave it out. A small change in an actinide's spin doesn't show that the coupling matters little.", "A partly filled 5f shell has several states in r²SCAN, and a calculation can end in one that is up to 0.1 eV per atom above the lowest, with another gap and another ranking of the magnetic orders.", "The moments on neptunium are the spins alone, without the orbital moment, which opposes the spin and is usually as large or larger. The real moments on neptunium, and their order, may be quite different, or they may vanish.", "r²SCAN puts the filled 5f levels of neptunium too high and the empty ones too low, so the real gap may be much wider than r²SCAN's.", "With spin–orbit coupling a gap in r²SCAN+rVV10 is usually too narrow, so it needn't be nearer the real one than the gap without."], "caution": "Some of these results are doubtful; see the notes after them.", "structure": {"cell": {"a": 6.364, "b": 11.247, "c": 8.1, "beta": 103.65}, "sites": [["K", "4g", 0, 0.1554, 0], ["Rh", "4h", 0, 0.3338, 0.5], ["Np", "2c", 0, 0, 0.5], ["Se", "4i", 0.3152, 0, 0.3079], ["Se", "8j", 0.2395, 0.1841, 0.6888]], "relaxed_in": "r²SCAN+rVV10", "starting_structure": "a calculated one from the Alexandria database"}, "values": {"magnetic_order": "antiferromagnetic", "kind_of_order_is_decided_in_this_method": true, "net_moment_μB_per_formula_unit": 0.0, "site_moments_μB": {"Np": [3.04, -3.04], "Se1": [0.04, -0.04], "Se2": [0.04, -0.04]}, "with_spin_orbit": {"sizes_of_spin_moments_μB": {"Np": 2.87}}, "without_it_on_the_same_k_points": {"sizes_of_spin_moments_μB": {"Np": 3.04}}, "list_of_orders": [{"order": "the ground state's order (spins opposed in none of the Np–Np pairs at 6.36 Å, all at 6.46 Å and all at 8.10 Å)", "energy_meV_per_magnetic_atom": -2.7}, {"order": "spins opposed in none of the Np–Np pairs at 6.36 Å, all at 6.46 Å and none at 8.10 Å", "energy_meV_per_magnetic_atom": -2.5}, {"order": "spins opposed in all of the Np–Np pairs at 6.36 Å, half at 6.46 Å and all at 8.10 Å", "energy_meV_per_magnetic_atom": -2.4}, {"order": "spins opposed in all of the Np–Np pairs at 6.36 Å, half at 6.46 Å and none at 8.10 Å", "energy_meV_per_magnetic_atom": -2.1}, {"order": "parallel spins", "energy_meV_per_magnetic_atom": 0}]}, "ground_state": {"method": "r²SCAN+rVV10", "program": "dft", "energy_above_hull_meV_per_atom": 31}, "notes_on_the_results": {"notes": ["By their coarse meshes of k-points, the list's energies can be several meV off.", "Spins are parallel out to 6.36 Å, and opposed in all of the Np–Np pairs at 6.46 Å and in all at 8.10 Å. With its spins parallel, the net moment is 3.00 μB per formula unit, which counts the spin outside the spheres too.", "This is the lowest state found from six collinear starts. The list's distances and energies, per Np, are from rougher runs with fewer k-points, on the structure relaxed from parallel spins. With the full k-points, and relaxed only where that promised a gain, this state lies 2.3 meV per Np below parallel spins. Relaxing this order promised next to no gain, so its structure is the one to which the parallel start relaxed. The list leaves out further states, from −0.1 up.", "The ground state's band edges weren't searched for again with spin–orbit coupling, so its gap with that may be too wide."]}}